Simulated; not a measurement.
{"material": "amorphous SiO₂/largely crystalline HfO₂ with an oxide layer of 75% Rb and 25% Nb", "family": "dipole layers between amorphous silica and largely crystalline hafnia", "design": {"dopant": "Nb", "codopant": "Rb", "share": 75}, "added_cations_1e14_per_cm2": {"Nb": 1.81, "Rb": 5.44}, "method": "Learned potentials made this structure. NEP89 quenched the two films, and PET-MAD relaxed them, and then, with every mass set to 25 u, melted the middle of the stack at 5000 K, held it at 3200 K for 4.5 ps, cooled it to 1400 K in 9 ps and then to 100 K, and relaxed it. r²SCAN at 500 eV (PAW, Γ point, dipole correction) then relaxed it for up to 12 steps, towards 0.12 eV/Å. Atoms tagged 0 stayed where the potentials put them, and those tagged 2 moved as one body. The undoped stacks' and crystalline oxides' values were calculated beforehand in the DFT code, with the same PAW files. A threshold shift is the vacuum step of a blank, which is the same stack with a layer of HfO₂, less this stack's.", "check_against_measurements": "This method missed its check: for six elements, differences between mean shifts were 0.32 V off, where 0.25 was allowed and predicting no change gives 0.44. That supports a large change's direction, and not its size. The other quantities are unchecked. No measured shift was compared for Nb. No measured shift was compared for Rb.", "limits": "There is no silicon channel, gate metal or fixed charge, and the layer was put at the interface by hand. The potentials have no explicit long-range electrostatics. PET-MAD's energies favour large dipoles more than r²SCAN's do, so it probably exaggerates differences between layers. The slab's free faces can set its gap. The melt's height is fixed by an assumed volume for each oxide, which the added thickness mostly repeats.", "note": "This is one small glass. Its step scatters from glass to glass by 0.6 to 1.2 V, depending on the layer, so only the mean of many is a prediction. A state's shares are as the DFT code divides it among the atoms, and another division would give other shares.", "zero_of_the_shifts": "The blank only adds HfO₂ to HfO₂, which should shift nothing, yet its vacuum step lies 0.26 ± 0.05 V from that of the stack with no layer, for an unknown cause. So the zero of these shifts is unsure by about that much, and those from the blank were mostly more negative than the measured ones.", "threshold_shift_of_all_cells_V": {"mean": -1.664, "standard_error": 0.115, "cells": 126, "mean_from_the_stack_with_no_layer": -1.396}, "r2SCAN": {"vacuum_step_hafnia_less_silica_eV": 3.209, "slab_gap_eV": 0.755, "highest_filled_state_shares": {"O": 0.96, "Si": 0.0, "Hf": 0.04, "Rb": 0.0, "Nb": 0.0}, "lowest_empty_state_shares": {"O": 0.72, "Si": 0.26, "Hf": 0.0, "Rb": 0.02, "Nb": 0.0}, "threshold_shift_V": -4.379, "largest_force_left_eV_per_angstrom": 0.142, "dopants": {"Nb": {"effective_coordination_number": 4.63, "oxygen_bond_angstrom": 1.931, "share_of_its_oxygens_on_Si": 0.0, "share_of_its_oxygens_on_Hf": 0.82}, "Rb": {"effective_coordination_number": 4.45, "oxygen_bond_angstrom": 2.767, "share_of_its_oxygens_on_Si": 0.05, "share_of_its_oxygens_on_Hf": 0.84}}, "Si_O_Si_bridges": 48, "oxygens_on_one_Si": 0, "O_O_bonds": 0}, "structure_from_the_learned_potentials": {"cell_angstrom": [10.5, 10.5, 29.0], "elements": "O O O O O Si Si O O O O O O O Si O O Si O O O Si Si Si Si O O Si O O O Si O Si O O O O O O O Si O O O Si O Si O O Si Si O O Si O Si O O Si Si O O O Si O Si O O Si O Si Hf Hf Hf Hf Hf O O O O Hf O O Hf O Hf Hf Hf O O O O Hf O Hf O O O O O O O O O O O O O O O Hf Hf O Hf O Hf O O O Hf O Hf O O O O Hf O Hf O Hf Hf Hf O O O O O O O O O Hf Rb O O Rb Nb Rb O O O O Rb O Nb O Rb Rb", "tags": "1110111100111110000111101000101100000110110110000100000100101100011000012121212121222121221112221112222122112112122122121111221111112122122122111111111111111111", "positions_angstrom": [[2.871, 8.639, 12.374], [2.348, 7.514, 10.078], [2.152, 4.594, 9.793], [6.349, 4.383, 5.507], [7.064, 8.927, 9.141], [3.079, 7.252, 11.494], [1.837, 4.509, 11.367], [4.69, 7.176, 11.267], [3.03, 7.819, 5.859], [0.044, 4.913, 8.238], [10.334, 0.283, 9.716], [8.01, 3.554, 11.846], [8.589, 9.846, 11.434], [6.078, 5.081, 11.3], [2.397, 10.08, 11.731], [4.617, 9.996, 6.028], [5.6, 1.878, 5.513], [1.66, 4.864, 8.294], [2.139, 3.711, 7.262], [2.334, 5.913, 12.063], [7.344, 7.492, 11.262], [6.51, 3.522, 11.204], [2.457, 8.812, 9.116], [7.954, 4.515, 5.771], [6.078, 6.568, 10.682], [3.749, 8.804, 8.208], [10.024, 2.492, 7.193], [2.183, 3.877, 5.641], [6.497, 2.928, 9.7], [4.959, 3.397, 7.587], [0.809, 10.2, 12.11], [9.489, 3.203, 11.238], [3.728, 3.622, 5.211], [8.817, 10.15, 5.907], [9.662, 0.844, 5.176], [1.021, 2.878, 5.045], [1.15, 9.013, 8.206], [5.384, 2.64, 12.027], [6.261, 6.506, 9.081], [2.187, 6.271, 7.699], [0.243, 4.188, 11.658], [3.888, 2.215, 11.464], [5.723, 0.973, 7.986], [9.521, 8.337, 9.609], [2.577, 10.066, 10.135], [6.803, 7.678, 8.058], [1.872, 5.429, 5.232], [10.202, 9.527, 8.69], [5.679, 7.827, 6.889], [3.392, 0.805, 12.175], [5.149, 3.364, 5.959], [10.038, 2.383, 5.565], [9.385, 9.998, 7.409], [8.171, 4.303, 7.387], [5.798, 0.552, 6.404], [4.065, 2.101, 9.842], [9.48, 3.697, 8.135], [8.848, 3.365, 5.025], [9.769, 1.728, 11.834], [4.233, 8.568, 6.694], [8.116, 8.652, 10.376], [9.292, 3.162, 9.644], [7.244, 10.468, 6.024], [8.555, 5.945, 5.255], [9.135, 7.288, 5.974], [2.76, 3.292, 11.908], [5.288, 2.334, 8.76], [8.223, 7.359, 7.333], [0.26, 7.228, 6.152], [1.817, 6.752, 6.187], [8.934, 8.699, 5.173], [9.995, 0.242, 11.293], [1.05, 1.269, 23.539], [9.806, 4.753, 19.748], [3.644, 3.019, 22.454], [7.891, 1.17, 19.743], [8.893, 6.519, 22.431], [6.395, 2.579, 20.178], [2.528, 4.768, 22.158], [9.048, 6.591, 20.368], [7.773, 4.77, 22.146], [4.487, 5.187, 16.507], [5.015, 3.023, 23.927], [7.457, 10.013, 23.964], [6.309, 1.267, 23.55], [3.834, 9.968, 20.341], [3.645, 6.521, 22.451], [2.506, 4.927, 19.586], [8.891, 10.019, 22.43], [2.202, 3.016, 23.975], [7.77, 4.812, 19.02], [3.723, 6.282, 20.357], [10.319, 2.281, 15.635], [6.31, 4.769, 23.547], [10.26, 3.018, 23.906], [1.054, 4.766, 23.541], [3.305, 10.088, 16.619], [6.287, 6.149, 16.75], [6.588, 8.751, 17.935], [5.054, 1.275, 21.968], [5.055, 8.269, 21.967], [7.458, 6.519, 23.962], [2.2, 6.519, 23.968], [4.174, 8.468, 18.311], [7.774, 8.268, 22.143], [10.302, 1.272, 21.949], [9.077, 2.828, 20.359], [3.849, 3.285, 20.332], [10.302, 8.273, 21.951], [5.023, 1.086, 17.934], [2.528, 1.248, 19.013], [6.311, 8.266, 23.546], [10.435, 8.084, 19.575], [7.458, 3.02, 23.964], [1.054, 8.27, 23.538], [10.059, 4.311, 17.726], [3.643, 10.022, 22.45], [5.014, 10.022, 23.922], [6.284, 10.452, 20.016], [2.199, 10.02, 23.971], [4.604, 1.405, 19.817], [1.162, 8.462, 17.943], [5.926, 4.501, 19.911], [3.6, 5.944, 15.011], [10.261, 6.52, 23.905], [5.014, 6.52, 23.927], [1.071, 9.858, 20.025], [5.447, 8.609, 19.835], [7.755, 1.582, 17.796], [6.087, 2.398, 16.729], [6.241, 6.728, 19.811], [2.562, 9.683, 18.565], [8.891, 3.02, 22.431], [0.703, 1.42, 19.949], [2.526, 1.271, 22.156], [10.302, 4.767, 21.953], [10.152, 1.412, 18.312], [2.529, 8.273, 22.157], [5.052, 4.774, 21.968], [2.843, 4.935, 17.662], [10.258, 10.025, 23.904], [7.773, 1.268, 22.152], [7.757, 3.39, 16.037], [7.454, 6.74, 18.219], [5.986, 10.17, 13.245], [4.872, 3.458, 15.561], [5.279, 8.549, 15.261], [9.061, 9.84, 16.534], [5.205, 9.612, 16.689], [0.983, 5.057, 15.477], [6.128, 0.558, 15.729], [8.99, 10.083, 20.3], [1.072, 3.474, 19.937], [0.896, 6.183, 19.619], [6.687, 5.85, 14.186], [5.353, 3.888, 18.126], [9.281, 2.763, 17.008], [9.183, 7.672, 18.026], [2.476, 2.125, 16.416], [2.232, 8.131, 15.273]]}, "structure_after_r2SCAN": {"cell_angstrom": [10.5, 10.5, 29.0], "elements": "O O O O O Si Si O O O O O O O Si O O Si O O O Si Si Si Si O O Si O O O Si O Si O O O O O O O Si O O O Si O Si O O Si Si O O Si O Si O O Si Si O O O Si O Si O O Si O Si Hf Hf Hf Hf Hf O O O O Hf O O Hf O Hf Hf Hf O O O O Hf O Hf O O O O O O O O O O O O O O O Hf Hf O Hf O Hf O O O Hf O Hf O O O O Hf O Hf O Hf Hf Hf O O O O O O O O O Hf Rb O O Rb Nb Rb O O O O Rb O Nb O Rb Rb", "tags": "1110111100111110000111101000101100000110110110000100000100101100011000012121212121222121221112221112222122112112122122121111221111112122122122111111111111111111", "positions_angstrom": [[2.877, 8.618, 12.361], [2.334, 7.512, 10.071], [2.167, 4.59, 9.777], [6.349, 4.383, 5.507], [7.075, 8.94, 9.107], [3.093, 7.244, 11.485], [1.855, 4.501, 11.37], [4.685, 7.179, 11.179], [3.03, 7.819, 5.859], [0.044, 4.913, 8.238], [10.337, 0.291, 9.691], [8.025, 3.543, 11.833], [8.597, 9.866, 11.399], [6.094, 5.072, 11.248], [2.418, 10.064, 11.746], [4.617, 9.996, 6.028], [5.6, 1.878, 5.513], [1.66, 4.864, 8.294], [2.139, 3.711, 7.262], [2.376, 5.894, 12.041], [7.372, 7.477, 11.21], [6.521, 3.524, 11.207], [2.456, 8.816, 9.133], [7.954, 4.515, 5.771], [6.092, 6.568, 10.682], [3.749, 8.804, 8.208], [10.024, 2.492, 7.193], [2.183, 3.877, 5.641], [6.512, 2.925, 9.69], [4.959, 3.397, 7.587], [0.82, 10.185, 12.076], [9.505, 3.205, 11.23], [3.728, 3.622, 5.211], [8.817, 10.15, 5.907], [9.662, 0.844, 5.176], [1.021, 2.878, 5.045], [1.15, 9.013, 8.206], [5.397, 2.637, 12.014], [6.267, 6.506, 9.06], [2.187, 6.271, 7.699], [0.252, 4.202, 11.598], [3.904, 2.192, 11.477], [5.723, 0.973, 7.986], [9.514, 8.337, 9.589], [2.594, 10.066, 10.139], [6.803, 7.678, 8.058], [1.872, 5.429, 5.232], [10.202, 9.527, 8.69], [5.679, 7.827, 6.889], [3.414, 0.789, 12.176], [5.149, 3.364, 5.959], [10.038, 2.383, 5.565], [9.385, 9.998, 7.409], [8.171, 4.303, 7.387], [5.798, 0.552, 6.404], [4.08, 2.084, 9.842], [9.48, 3.697, 8.135], [8.848, 3.365, 5.025], [9.8, 1.734, 11.806], [4.233, 8.568, 6.694], [8.113, 8.665, 10.372], [9.289, 3.154, 9.628], [7.244, 10.468, 6.024], [8.555, 5.945, 5.255], [9.135, 7.288, 5.974], [2.766, 3.266, 11.868], [5.295, 2.335, 8.778], [8.223, 7.359, 7.333], [0.26, 7.228, 6.152], [1.817, 6.752, 6.187], [8.934, 8.699, 5.173], [10.012, 0.242, 11.28], [1.766, 1.438, 24.009], [10.501, 4.901, 20.211], [4.361, 3.188, 22.924], [8.502, 1.336, 20.267], [9.609, 6.688, 22.9], [7.067, 2.769, 20.645], [3.244, 4.936, 22.628], [9.778, 6.77, 20.843], [8.489, 4.939, 22.616], [5.192, 5.42, 16.932], [5.732, 3.192, 24.397], [8.174, 10.182, 24.434], [7.026, 1.436, 24.02], [4.499, 10.108, 20.801], [4.362, 6.69, 22.921], [3.228, 5.096, 20.11], [9.607, 10.188, 22.9], [2.918, 3.185, 24.445], [8.493, 5.015, 19.471], [4.434, 6.497, 20.829], [10.983, 2.348, 15.96], [7.026, 4.938, 24.017], [10.976, 3.187, 24.376], [1.77, 4.935, 24.011], [4.002, 10.402, 17.112], [7.036, 6.35, 17.056], [7.265, 8.923, 18.372], [5.771, 1.444, 22.438], [5.771, 8.438, 22.437], [8.175, 6.688, 24.432], [2.916, 6.688, 24.437], [4.85, 8.678, 18.727], [8.49, 8.437, 22.613], [11.018, 1.441, 22.419], [9.809, 2.951, 20.793], [4.562, 3.482, 20.787], [11.019, 8.442, 22.421], [5.778, 1.307, 18.454], [3.244, 1.425, 19.539], [7.028, 8.435, 24.016], [11.129, 8.25, 20.064], [8.174, 3.189, 24.434], [1.77, 8.439, 24.008], [10.805, 4.41, 18.189], [4.359, 10.191, 22.92], [5.73, 10.191, 24.392], [6.949, 10.568, 20.504], [2.915, 10.188, 24.441], [5.249, 1.564, 20.321], [1.83, 8.655, 18.373], [6.633, 4.706, 20.404], [4.221, 6.183, 15.488], [10.977, 6.689, 24.375], [5.73, 6.689, 24.397], [1.756, 10.013, 20.479], [6.087, 8.74, 20.307], [8.551, 1.798, 18.321], [6.857, 2.659, 17.298], [6.922, 6.887, 20.22], [3.232, 9.878, 19.011], [9.607, 3.189, 22.901], [1.36, 1.586, 20.404], [3.243, 1.44, 22.626], [11.018, 4.936, 22.423], [11.063, 1.571, 18.621], [3.245, 8.442, 22.627], [5.769, 4.942, 22.438], [3.629, 5.152, 18.198], [10.974, 10.194, 24.374], [8.49, 1.437, 22.622], [8.518, 3.532, 16.486], [8.119, 6.912, 18.613], [6.487, 10.845, 13.874], [5.684, 3.684, 16.007], [5.892, 8.988, 15.673], [9.747, 10.024, 17.071], [5.905, 9.909, 17.212], [1.551, 6.35, 16.969], [6.911, 0.838, 16.28], [9.718, 10.31, 20.729], [1.776, 3.641, 20.395], [1.591, 6.345, 20.002], [7.633, 5.276, 14.685], [6.099, 4.171, 18.578], [10.089, 2.867, 17.416], [9.89, 7.764, 18.455], [3.09, 2.532, 17.006], [3.266, 8.578, 15.373]]}, "run_times": ["melt and quench of 2 cells with the learned potential PET-MAD, 64 runs (160 atoms): 2,134 to 6,205 s each on 4 vCPUs (AMD EPYC, Intel Xeon).", "r²SCAN relaxation, 126 runs (160 atoms): 122 to 906 s each on 16 vCPUs (AMD EPYC, Intel Xeon).", "HSE06 single point, 4 runs (160 atoms): 405 to 897 s each on 16 vCPUs (AMD EPYC, Intel Xeon)."]}